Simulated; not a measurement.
{"series": "Capture at the (+2/+1) level of Sr on a cation's site, in several hosts", "what_changes": "the host", "about": "These values are gathered from the members' own records, and the series may have further members that aren't given here. A pair of members is compared in the methods that have both. The methods disagree on it if two put it in opposite orders, each by more than any stated margin, and it's otherwise too close to tell if one is within that margin. Signs are counted likewise. A percentage is null where the mean size is within the margin. Agreement between methods doesn't show that they're right.", "quantities": [{"quantity": "the level above the valence band, in eV", "methods_and_checks": ["DFT, in supercells of 120 to 224 sites, with the screened hybrid HSE06, r²SCAN with 1/ε∞ of exact exchange (DD-r²SCAN), the middle-range hybrid HISS and plain r²SCAN. Each has its own band edges and its own curves, along the line between the two charges' minima. A small v is a vacancy. HSE06's levels passed their lab check, missing 55 measured ones, mostly in Si, Ge and GaN, by 0.13 eV on average (10% of the gap), while HISS's and r²SCAN's failed it. HSE06's differences within a host missed by 0.14 eV, nearly their own mean size, its only three in oxides were about 0.4 eV too shallow, and no gate oxide or silicon nitride was checked."], "members": [{"member": "Sr_Ga in β-Ga₂O₃", "note": "It lies on site 2 of Ga's 2 kinds (6 O at a mean 2.00 Å in the crystal). Its own record has further notes. It's outside the gap in r²SCAN. The search for starts, in HSE06 or r²SCAN, met a state well under its own lowest Sr_Ga(+2), at this charge or another, in which the host had rearranged further or another defect had formed. That state wasn't taken as a start. The search for starts, in HSE06 or r²SCAN, met a state well under its own lowest Sr_Ga(+1), at this charge or another, in which the host had rearranged further or another defect had formed. That state wasn't taken as a start.", "HSE06": 0.38, "r²SCAN": -0.25}, {"member": "Sr_Al in wurtzite AlN", "note": "Its own record has further notes. It's outside the gap in r²SCAN.", "HSE06": 0.24, "DD-r²SCAN": 0.78, "HISS": 0.68, "r²SCAN": -0.19}, {"member": "Sr_Hf in Hf₀.₅Zr₀.₅O₂ in hafnia's polar orthorhombic form, with Hf and Zr in alternate (001) planes", "note": "Its own record has further notes. The search for starts, in HSE06 or r²SCAN, met a state well under its own lowest Sr_Hf(+2), at this charge or another, in which the host had rearranged further or another defect had formed. That state wasn't taken as a start. The search for starts, in HSE06 or r²SCAN, met a state well under its own lowest Sr_Hf(+1), at this charge or another, in which the host had rearranged further or another defect had formed. That state wasn't taken as a start.", "HSE06": 0.61, "DD-r²SCAN": 0.96, "HISS": 1.02, "r²SCAN": 0.01}, {"member": "Sr_Hf in polar orthorhombic HfO₂", "note": "Its own record has further notes. It's outside the gap in r²SCAN. The search for starts, in HSE06 or r²SCAN, met a state well under its own lowest Sr_Hf(+2), at this charge or another, in which the host had rearranged further or another defect had formed. That state wasn't taken as a start. The search for starts, in HSE06 or r²SCAN, met a state well under its own lowest Sr_Hf(+1), at this charge or another, in which the host had rearranged further or another defect had formed. That state wasn't taken as a start.", "HSE06": 0.61, "DD-r²SCAN": 1.03, "HISS": 1.14, "r²SCAN": -0.03}], "agreement": {"margin": 0.03, "all methods": {"on_each_member's_sign": {"agree": 0, "disagree": 2, "too_close_to_tell": 2}, "on_each_pair's_order": {"agree": 4, "disagree": 2}}, "r²SCAN against HSE06": {"on_each_member's_sign": {"agree": 0, "disagree": 2, "too_close_to_tell": 2}, "on_each_pair's_order": {"agree": 4}, "mean_difference": -0.575, "mean_absolute_difference_as_percent_of_the_mean_size": 125.0, "mean_absolute_difference_in_changes_between_members_as_percent_of_their_mean_size": 49.3}, "DD-r²SCAN against HSE06": {"on_each_member's_sign": {"agree": 3, "disagree": 0}, "on_each_pair's_order": {"agree": 2, "disagree": 0}, "mean_difference": 0.437, "mean_absolute_difference_as_percent_of_the_mean_size": 89.7, "mean_absolute_difference_in_changes_between_members_as_percent_of_their_mean_size": 51.4}, "HISS against HSE06": {"on_each_member's_sign": {"agree": 3, "disagree": 0}, "on_each_pair's_order": {"agree": 2, "disagree": 0}, "mean_difference": 0.46, "mean_absolute_difference_as_percent_of_the_mean_size": 94.5, "mean_absolute_difference_in_changes_between_members_as_percent_of_their_mean_size": 32.4}}}, {"quantity": "the mean of the two charges' relaxation energies, in eV", "methods_and_checks": ["DFT, in supercells of 120 to 224 sites, with the screened hybrid HSE06, r²SCAN with 1/ε∞ of exact exchange (DD-r²SCAN), the middle-range hybrid HISS and plain r²SCAN. Each has its own band edges and its own curves, along the line between the two charges' minima. A small v is a vacancy. These missed their lab check: 20 in HSE06, mostly in GaN, were too large by 0.17 eV on average (53% of their mean), as an offset and not a factor, though changes within a host were good to 28%."], "members": [{"member": "Sr_Ga in β-Ga₂O₃", "note": "It lies on site 2 of Ga's 2 kinds (6 O at a mean 2.00 Å in the crystal). Its own record has further notes. HSE06's and r²SCAN's rest on an extended curve. In HSE06 and r²SCAN Sr_Ga(+1) changes its electronic state on the way to the conduction band, probably as its remaining hole hops to the carrier's atom.", "HSE06": 1.21}, {"member": "Sr_Al in wurtzite AlN", "note": "Its own record has further notes.", "HSE06": 0.66, "DD-r²SCAN": 0.84, "HISS": 0.9, "r²SCAN": 0.42}, {"member": "Sr_Hf in Hf₀.₅Zr₀.₅O₂ in hafnia's polar orthorhombic form, with Hf and Zr in alternate (001) planes", "note": "Its own record has further notes. HSE06's, DD-r²SCAN's and r²SCAN's rest on an extended curve.", "HSE06": 1.41, "DD-r²SCAN": 1.39, "HISS": 1.43}, {"member": "Sr_Hf in polar orthorhombic HfO₂", "note": "Its own record has further notes. HSE06's, DD-r²SCAN's and r²SCAN's rest on an extended curve.", "HSE06": 1.3, "DD-r²SCAN": 1.36, "HISS": 1.45, "r²SCAN": 0.92}]}, {"quantity": "the classical barrier to capturing a hole, in eV, where the level is in the gap and the curves give one under 2.5", "methods_and_checks": ["DFT, in supercells of 120 to 224 sites, with the screened hybrid HSE06, r²SCAN with 1/ε∞ of exact exchange (DD-r²SCAN), the middle-range hybrid HISS and plain r²SCAN. Each has its own band edges and its own curves, along the line between the two charges' minima. A small v is a vacancy. These missed their lab check: half of 16 in HSE06 were 0.12 to 2.3 eV where the measured activation energy is under 0.09, so a high one doesn't show that the real capture is slow."], "members": [{"member": "Sr_Ga in β-Ga₂O₃", "note": "It lies on site 2 of Ga's 2 kinds (6 O at a mean 2.00 Å in the crystal). Its own record has further notes."}, {"member": "Sr_Al in wurtzite AlN", "note": "Its own record has further notes.", "HSE06": 0.09, "DD-r²SCAN": 0.0, "HISS": 0.01}, {"member": "Sr_Hf in Hf₀.₅Zr₀.₅O₂ in hafnia's polar orthorhombic form, with Hf and Zr in alternate (001) planes", "note": "Its own record has further notes. HSE06's, DD-r²SCAN's and r²SCAN's rest on an extended curve.", "HSE06": 0.09, "DD-r²SCAN": 0.02, "HISS": 0.02}, {"member": "Sr_Hf in polar orthorhombic HfO₂", "note": "Its own record has further notes. HSE06's and DD-r²SCAN's rest on an extended curve.", "HSE06": 0.08, "DD-r²SCAN": 0.01, "HISS": 0.02}]}]}